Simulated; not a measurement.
{"formula": "CaMg2Cu9", "space_group": "R-3m", "property": "orbital make-up of the electronic states", "method": {"name": "r²SCAN, with Löwdin's projections of the states", "program": "our DFT code", "known_error": "In our tests on 61 crystals, our DFT code and VASP agreed within 0.05 eV on a centre and 1 point on a share nine times in ten, but another choice of orbitals often changes a share by 10 to 60% of itself, and typically moves a centre by 0.1 eV, or by 0.3 for an early metal's d and 0.7 for a metal's p."}, "notes": ["Our DFT code projects the states on free atoms' orbitals, made orthogonal by Löwdin's method, and our own script averages over energy, so counts and shares are approximate.", "A shell's centre is the mean energy of the middle 80% of its filled states, over all its element's atoms, and its marks are the means around their 10% and 90% points. Its count includes its share of the bonds, so a formally empty shell has one too.", "Energies are from the Fermi level, and states are counted down to −12 eV. A shell may have gaps between its marks, so its centre is a mean and needn't be a level. Weight in a distant band can pull a mark far out, and the centre too.", "Densities of states are of both spins, and are converged to about 5%, except beside narrow peaks and in dips. Those at the Fermi level are averaged over about 0.1 eV, so beside a steep edge they take in its tail.", "The empty d shell of Ca is projected on for the shares, and not for the counts.", "The d shell of Ca is wide enough to take in part of the neighbours' states, so its weight at the Fermi level can be too high."], "caution": "Some of these results are doubtful; see the notes after them.", "values": {"filled_shells": {"Cu 3d": {"electrons_per_atom": 9.8, "centre_eV": -3.17, "lower_mark_eV": -4.4, "upper_mark_eV": -2.1}}, "states_at_the_fermi_level_per_eV_per_atom": 0.3, "mean_states_per_eV_per_atom_in_ranges_from_the_fermi_level": {"−1.5 to 0 eV": 0.33, "−0.3 to 0 eV": 0.31, "0 to 0.3 eV": 0.38, "0 to 1.5 eV": 0.37}, "shares_at_the_fermi_level_percent": {"Cu 3d": 19, "Ca 3d": 9, "the rest": 72}, "states_at_the_fermi_level_per_eV_per_atom_of_its_element": {"Ca 3d": 0.32, "Cu 3d": 0.076}}, "structure": {"cell": {"a": 4.986, "c": 23.987}, "sites": [["Ca", "3a", 0, 0, 0], ["Mg", "6c", 0, 0, 0.1451], ["Cu", "3b", 0, 0, 0.5], ["Cu", "6c", 0, 0, 0.3333], ["Cu", "18h", 0.1653, 0.8347, 0.2487]], "relaxed_in": "r²SCAN", "starting_structure": "a calculated one from the Alexandria database"}, "ground_state": {"method": "r²SCAN", "program": "our DFT code", "energy_above_hull_meV_per_atom": 0, "magnetic_order": "none"}, "notes_on_the_results": {"notes": ["Within 1.5 eV of the Fermi level the density of states, per eV and atom and averaged over about 0.1 eV, is highest (0.45) at +0.30 eV. Within 1.5 eV of the Fermi level it is lowest (0.26) at +1.30 eV.", "The rest of the states lies in shells that aren't named, such as most elements' outer s, or in no orbital, as between the atoms. At the Fermi level it is so large that the named shells are a poor description. Most metals' empty p shells aren't projected on, so their neighbours' counts and shares take in part of that weight."]}, "run_times": {"this_property": ["Our DFT code, r²SCAN single point with density of states, 2 runs (12 atoms, 9×9×9 k-mesh, 16×16×16 k-mesh for the density of states): 85 to 88 s each on 16 vCPUs (Intel Xeon).", "Of these, the runs added for the analysis of the shells (methods run: r²SCAN) used 23 vCPU-minutes.", "Of these, the runs added for the analysis of the Fermi level (methods run: r²SCAN) used 23 vCPU-minutes.", "A calculation may also rest on runs that weren't added for it."]}}